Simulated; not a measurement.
{"formula": "MnSb2O6", "space_group": "P-31m", "property": "surface energy and band edges", "of": {"face": "(0 0 0 1)", "termination": "half a plane of Mn, with 3 O at 1.26 Å beneath it as cut"}, "method": {"name": "r²SCAN+U (U = 1.7 eV on Mn) on a slab", "program": "dft", "known_error": "Magnets with a gap are untested, and on ten faces of other crystals ionisation energies were on average 0.8 eV too low in r²SCAN and 0.4 eV off in HSE06, and up to 1.7 and 1.1 too low. No slab in those tests had a U."}, "notes": ["The slab was started in the crystal's magnetic order, and no other was tried at the face.", "The band edges are the crystal's own, and leave out the face's states in the gap.", "The moments are sizes, for each element's outermost atoms, however deep those lie. Each is within a sphere whose radius is about 0.4 of its atom's shortest bond, so a change in that bond at the face changes the value by that alone.", "The cut leaves half of one plane on each side, and a face that ends in a whole plane can have very different values.", "The cut breaks 12.7 Mn–O (2.25 Å) bonds per nm², for the two new faces together.", "With a U, the d or f electrons at a face may have several states, and no other was sought.", "The slab is bare and stoichiometric. A learned potential (PET-OMat) chose its cut and starting positions, from which r²SCAN+U relaxed it, with its middle held. A reconstruction may have been missed.", "The values leave out spin–orbit coupling.", "The remaining notes are on the crystal's structure and ground state.", "A real form can lie above another if it is made at high pressure or temperature. DFT can also misrank two forms, as r²SCAN puts rutile above anatase, and hcp Co above bcc.", "In our tests on oxides of divalent Mn or Ni, the gap in r²SCAN with a U was mostly too narrow, by up to 1.8 eV.", "r²SCAN+U can choose the wrong magnetic order, or give one to a crystal that really has none."], "caution": "The crystal's structure or ground state is in some doubt; see the notes after the results.", "structure": {"cell": {"a": 5.219, "c": 4.66}, "sites": [["Mn", "1a", 0, 0, 0], ["Sb", "2d", "1/3", "2/3", 0.5], ["O", "6k", 0.3576, 0, 0.2698]], "relaxed_in": "r²SCAN+U (U = 1.7 eV on Mn)", "starting_structure": "a measured one from the Crystallography Open Database", "slab": {"atoms": 108, "thickness_A": 28.0, "surface_cell": {"a": 5.22, "b": 9.04, "gamma": 90.0}}}, "values": {"surface_energy_J_per_m2": 0.7, "ionisation_energy_eV": 6.61, "electron_affinity_eV": 4.55, "gap_at_face_eV": 1.9, "filled_surface_states_above_valence_top_eV": 0.16, "tensile_surface_stress_averaged_over_directions_N_per_m": -2.1, "outer_atoms_move_out_from_slab_middle_A": {"Mn": -0.75}, "moment_within_spheres_of_topmost_atoms_μB": {"Mn": 4.02}, "their_moment_within_spheres_in_the_crystal_μB": {"Mn": 4.37}}, "ground_state": {"method": "r²SCAN+U", "program": "dft", "energy_above_hull_meV_per_atom": 27, "magnetic_order": "antiferromagnetic"}, "notes_on_the_results": {"notes": ["A calculation of the band edges in HSE06 failed.", "The remaining notes are on the crystal's structure and ground state.", "The crystal lies 27 meV per atom above another structure of this formula, a measured one (COD 1530956) in space group P321.", "In rougher runs, whose k-points may differ, another magnetic order has nearly the lowest one's energy, and a gap in r²SCAN+U that is about 0.3 eV narrower."]}, "run_times": {"this_property": ["The learned potential PET-OMat, first guess at the structure, which DFT may not use (18 atoms): 11 s on 4 vCPUs (AMD EPYC).", "The learned potential PET-OMat, screening and relaxations of candidate slabs, 4 runs: from 2.3 min (at most 96 atoms, 1 face) to 5.2 min (at most 200 atoms, 4 faces) on 16 vCPUs, summing to 15 min.", "r²SCAN+U relaxation in a fixed cell, 6 runs (spin-polarised, cell with vacuum): from 68 s (90 atoms, 4 k-points, 4 steps) to 3.1 min (144 atoms, 4 k-points, 5 steps) on 16 vCPUs (AMD EPYC), summing to 9.9 min.", "r²SCAN+U single point, 10 runs (spin-polarised): from 14 s (36 atoms, 36 k-points) to 1.7 min (144 atoms, 4 k-points, cell with vacuum) on 16 vCPUs (AMD EPYC), summing to 8.6 min.", "r²SCAN+U single point, 2 runs (18 atoms, spin-polarised): 23 s (48 k-points) and 28 s (64 k-points) on 4 vCPUs (AMD EPYC).", "r²SCAN+U single point with band energies, 3 runs (spin-polarised, cell with vacuum): from 3.1 min (108 atoms, 12 k-points, bands at 18 k-points) to 4.5 min (144 atoms, 4 k-points, bands at 14 k-points) on 16 vCPUs (AMD EPYC), summing to 12 min.", "r²SCAN+U single point with band energies (18 atoms, 48 k-points, bands at 1 k-point, spin-polarised): 16 s on 4 vCPUs (AMD EPYC).", "HSE06 single point (18 atoms, 48 k-points, spin-polarised): 16 s on 16 vCPUs (AMD EPYC).", "HSE06 single point, unfinished (72 atoms, 6 k-points, spin-polarised, cell with vacuum): 5.0 h on 16 vCPUs (AMD EPYC).", "HSE06 single point (72 atoms, 3 k-points, spin-polarised, cell with vacuum): 61 min on 16 vCPUs (AMD EPYC).", "HSE06 single point (90 atoms, 3 k-points, spin-polarised, cell with vacuum): 82 min on 32 vCPUs (AMD EPYC).", "Together these used 152 vCPU-hours.", "These runs were for 3 cuts of its faces together."]}}